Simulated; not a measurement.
{"formula": "In3GaSb4", "space_group": "P-43m", "property": "Bader charges", "method": {"name": "r²SCAN+rVV10, with Bader's analysis of the density", "program": "our DFT code", "known_error": "In our tests on over 100 crystals, our DFT code's and VASP's mean charges of an element differed by 0.01 e in the median, and by about 0.3 e at most, in perchlorates, where our DFT code's match a calculation with all the electrons."}, "notes": ["A Bader charge is not an oxidation state: in a salt it's usually smaller, and in an alloy it also counts how the atoms share the space.", "Our own script averages the atoms' charges, and gives any maximum of the density on a bond between two like atoms of a non-metal or metalloid to those atoms.", "The values leave out spin–orbit coupling.", "The remaining notes are on the crystal's structure and ground state.", "With spin–orbit coupling a gap in r²SCAN+rVV10 is usually too narrow, so it needn't be nearer the real one than the gap without."], "caution": "The crystal's structure or ground state is in some doubt; see the notes after the results.", "values": {"mean_charges_e": {"In": 0.52, "Ga": 0.41, "Sb": -0.49}, "mean_basin_volumes_Å3": {"In": 27.3, "Ga": 21.4, "Sb": 40.3}}, "structure": {"cell": {"a": 6.418}, "sites": [["In", "3c", 0, 0.5, 0.5], ["Ga", "1a", 0, 0, 0], ["Sb", "4e", 0.2409, 0.2409, 0.2409]], "relaxed_in": "r²SCAN+rVV10", "starting_structure": "an ordered model of a disordered alloy, made by putting other elements into a structure from the Materials Project or the Crystallography Open Database and relaxing it with the learned potential PET-OMat"}, "ground_state": {"method": "r²SCAN+rVV10", "program": "our DFT code", "energy_above_hull_meV_per_atom": 12, "magnetic_order": "none"}, "notes_on_the_results": {"notes": ["The remaining notes are on the crystal's structure and ground state.", "Another structure of this formula, one from Alexandria in space group I-42m, lies 7 meV per atom below the crystal.", "In r²SCAN+rVV10, a gap as narrow as this crystal's is often half the real one, or less."]}, "run_times": {"this_property": ["Our DFT code, r²SCAN+rVV10 single point with Bader charges (8 atoms, 128 k-points): 15 s on 4 vCPUs (AMD EPYC)."]}}